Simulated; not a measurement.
{"formula": "CuHg2BS4", "space_group": "I-4", "property": "doping limits", "method": {"name": "r²SCAN supercells of the charged native defects, at one k-point, corrected for their size, and set against HSE06's band edges", "program": "VASP 6.6.1, with our DFT code for the band edges and the permittivity, and pydefect 0.10.1 for the correction", "known_error": "Where two crystals' limits differed by 0.75 eV or more, the one with the lower value had reached the higher measured carrier density in 26 of 26 p-type pairs, mostly against three oxides, and 36 of 47 n-type ones, and in wide gaps the limits can be too hopeful by 0.7 eV or more."}, "notes": ["A limit is the Fermi level at which the first of these native defects costs nothing, and says nothing of whether a dopant dissolves or is shallow.", "The remaining notes are on the crystal's structure and ground state.", "r²SCAN puts Cu's and Ag's filled d levels too high, so such a compound's gap is typically 0.6 to 1.1 eV too narrow, and can close."], "structure": {"cell": {"a": 5.493, "c": 10.195}, "sites": [["Cu", "2a", 0, 0, 0], ["Hg", "2b", 0, 0, 0.5], ["Hg", "2c", 0, 0.5, 0.25], ["B", "2d", 0, 0.5, 0.75], ["S", "8g", 0.1786, 0.2794, 0.8638]], "relaxed_in": "r²SCAN", "starting_structure": "a calculated one from the Alexandria database"}, "values": {"host_band_gap_eV": 1.25, "p_type_limit_above_valence_band_eV": 0.11, "n_type_limit_below_conduction_band_eV": 0.43, "growth_for_these_limits": "the best for each doping"}, "ground_state": {"method": "r²SCAN", "program": "our DFT code", "energy_above_hull_meV_per_atom": 34, "magnetic_order": "none"}, "notes_on_the_results": {"notes": ["The limits are from vacancies of Cu, Hg, B and S; the vacancy of a whole BS₄ ion; interstitial Cu, Hg, B and S; the antisites S on Cu, S on Hg, S on B, Cu on S, Hg on S, Hg on Cu, B on S, B on Cu and Cu on Hg. Net charges are in brackets, with any spin. With its electrons paired, each is taken at its usual charges, or, if it has none, at growing charges of both signs, up to one that is too great for it, and beyond 4 only as far as its ions' full charges lead. Unpaired electrons are tried where one of those states has a level for them. A listed state needn't be the defect's stable one anywhere in the gap, and at a high charge may include carriers that the host traps beside it. No molecular ion was calculated as an interstitial. The supercell has 48 atoms, and its images lie 10.1 Å apart. There, at one mean-value k-point, away from Γ, VASP relaxed 73 defect structures with PBEsol, and then, with r²SCAN, each defect's best at each charge that it held. A relaxation stops, often at its first step in the second functional, once it is predicted to gain under 4 meV more in the first or 8 meV in the second, and that gain is counted. One that runs out of steps may have up to 50 meV left. The size correction (after Kumagai and Oba) uses a static permittivity of 17.2 to 19.8 by axis, from our DFT code's perturbation theory with r²SCAN. That functional gives this crystal a direct gap of only 0.44 eV, so the permittivity is a rough one, from a coarse k-mesh that avoids the points of high symmetry.", "Aligned by the mean electrostatic potential, HSE06's valence-band top lies 0.59 eV below r²SCAN's, and its conduction-band bottom 0.21 eV above r²SCAN's, whose gap is 0.45 eV with the supercell's settings. These values leave out spin–orbit coupling, which hardly changes the ground state's gap. The chemical potentials are bounded by the crystal's competing phases, calculated in our DFT code with r²SCAN at 0 K. Any lower form of its own formula is ignored. These energies put the crystal 34 meV per atom above its competing phases of other formulas, so it is taken as level with them, which narrows the chemical potentials' range or fixes them.", "p-type limit: 0.11 eV, counted from the valence-band top into the gap. With the Fermi level there, Hg on Cu (+) costs nothing. By HSE06's edges that is too near the edge to tell whether p-type doping is hindered. This is with chemical potentials, counted from the elements at 0 K, of −0.35 eV for Cu, −0.12 eV for Hg, −0.71 eV for B and −0.36 eV for S, in equilibrium with solid HgS from the Materials Project, solid CuBS₂ from the Materials Project, solid B₂S₃ from our own calculations and solid Cu₃BS₄ from Alexandria. The limit depends on how stable solid Cu₃BS₄ really is, for which only a predicted structure was used.", "In that growth, with the Fermi level at the valence-band top, the formation energies, in the order in which the donors would pin it, are −0.11 eV for Hg on Cu (+), −0.19 eV for Hg on S (2+), 0.02 eV for the S vacancy (2+), 0.29 eV for B on Cu (2+), 0.45 eV for Cu on S (3+), 0.51 eV for interstitial B (3+), 0.20 eV for interstitial Cu (+), 0.44 eV for interstitial Hg (2+), 1.95 eV for the BS₄ vacancy (5+), 1.16 eV for S on Hg (2+), 2.12 eV for S on B (3+), 0.79 eV for Cu on S (+), 2.97 eV for B on S (3+), 2.07 eV for S on B (2+, spin 1/2), 2.51 eV for B on S (2+, spin 1/2), 1.53 eV for S on Hg (+, spin 1/2), 1.77 eV for S on Cu (+), 2.30 eV for B on S (+) and 2.50 eV for S on B (+). Where a defect costs more at a greater charge, by these energies it never takes that charge with the Fermi level in the gap. Hg on Cu (+) has 4 S at 2.51 to 2.53 Å, where Cu had 4 S at 2.29 Å.", "n-type limit: 0.43 eV, counted from the conduction-band bottom into the gap. With the Fermi level there, Cu on Hg (−) costs nothing. This is with chemical potentials, counted from the elements at 0 K, of −0.29 eV for Cu, 0.00 eV for Hg, −0.53 eV for B and −0.48 eV for S, in equilibrium with elemental Hg, solid HgS from the Materials Project, solid CuBS₂ from the Materials Project and solid B₂S₃ from our own calculations. The limit depends on how stable solid B₂S₃ really is, for which only a predicted structure was used.", "In that growth, with the Fermi level at the conduction-band bottom, the formation energies, in the order in which the acceptors would pin it, are −0.43 eV for Cu on Hg (−), −0.28 eV for the Cu vacancy (−), −0.43 eV for the Hg vacancy (2−), 1.07 eV for the B vacancy (3−), 1.76 eV for the B vacancy (2−, spin 1/2), 2.95 eV for Cu on S (3−), 3.56 eV for B on S (3−), 2.67 eV for Hg on S (2−), 2.87 eV for B on S (2−, spin 1/2), 1.71 eV for Cu on S (−), 3.43 eV for interstitial S (2−), 2.34 eV for Hg on S (−, spin 1/2), 2.67 eV for B on S (−) and 3.26 eV for interstitial S (−, spin 1/2). Where a defect costs more at a greater charge, by these energies it never takes that charge with the Fermi level in the gap. For Hg on S (4−) there is only a rough estimate from PBEsol, by which it would pin the Fermi level later. Cu on Hg (−) has 4 S at 2.34 Å, where Hg had 4 S at 2.55 Å.", "The BS₄ vacancy (4+), S on Cu (3+), S on Cu (2+), S on Hg (4+), S on Hg (3+), Hg on S (4+), Hg on S (3+), B on S (5+), B on S (4+) and the Hg vacancy (−) are left out, since each doesn't hold that charge here, and takes electrons from the valence band or from distant atoms. The S vacancy (2−), the S vacancy (−) and Cu on S (2−) are left out, since each doesn't hold that charge here, and gives electrons to the conduction band or to distant atoms. Whether a defect holds a charge was tested only in PBEsol or r²SCAN, so a state that is left out might be held with the Fermi level between r²SCAN's band edge and HSE06's. The p-type limit lies beyond r²SCAN's own band edge, so such a state could pin the Fermi level sooner. A hole or an electron in a wide orbital that is made of a band's own states is taken to move with that band's edge from r²SCAN to HSE06. The formation energies above include that change, which is 1.19 eV for B on S (3+), 0.59 eV for B on S (2+, spin 1/2), 0.59 eV for the B vacancy (2−, spin 1/2), 0.42 eV for Cu on S (3−), 0.42 eV for Hg on S (2−) and 0.21 eV for Hg on S (−, spin 1/2)."]}, "run_times": {"this_property": ["Our DFT code, HSE06 single point with band energies (8 atoms, 5×5×5 k-mesh, bands at 2 k-points): 1.9 min on 16 vCPUs (Intel Xeon).", "Our DFT code, r²SCAN single point with band energies (8 atoms, 128 k-points, bands at 4 k-points): 4 s on 4 vCPUs (AMD EPYC 9R45).", "Our DFT code, r²SCAN DFPT permittivity and Born charges with their ground state (8 atoms, 4×4×4 k-mesh): 3.5 min on 4 vCPUs (AMD EPYC 9R14).", "Our DFT code, r²SCAN DFPT Γ-point phonons with their ground state (8 atoms, 4×4×4 k-mesh): 15 min on 4 vCPUs (AMD EPYC 9R45).", "pydefect, finite-size charge corrections, 109 runs: 2 to 3 s each on 4 vCPUs, summing to 4.2 min.", "Its runs, timed or not, include those on the perfect crystal, and any on an element, but not those behind its hull of competing phases."]}}